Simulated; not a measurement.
{"formula": "HfCuAl", "space_group": "P-62m", "property": "plasma frequency and Fermi velocity", "method": {"name": "r²SCAN", "program": "The DFT code and BoltzTraP2 26.3.1", "known_error": "In our tests on 28 metals, its plasma frequencies missed the measured ones by 13% in the median and were mostly too high, most of all in the magnets Fe and FeSn, at 1.7 and 2.6 times the measured."}, "notes": ["BoltzTraP2 interpolated the bands from 288 irreducible k-points. The sums over the Fermi surface are at 300 K, without spin–orbit coupling. The plasma frequency is Drude's, unscreened. All electrons are taken to have one mean free path λ, which isn't calculated. Correlations that make electrons heavier are left out."], "structure": {"cell": {"a": 6.495, "c": 3.954}, "sites": [["Hf", "3f", 0.42, 0, 0], ["Cu", "1a", 0, 0, 0], ["Cu", "2d", "1/3", "2/3", 0.5], ["Al", "3g", 0.7536, 0, 0.5]], "relaxed_in": "r²SCAN", "starting_structure": "a calculated one from the Alexandria database"}, "values": {"plasma_frequency_eV": 2.16, "rms_fermi_velocity_1e5_m_per_s": 3.18, "resistivity_times_mean_free_path_1e-16_ohm_m2": 35.1, "lowest_plasma_frequency_eV": 2.12, "highest_plasma_frequency_eV": 2.24, "resistivity_times_mean_free_path_along_best_axis_1e-16_ohm_m2": 34.3, "resistivity_times_mean_free_path_along_worst_axis_1e-16_ohm_m2": 35.4}, "ground_state": {"method": "r²SCAN", "program": "dft", "energy_above_hull_meV_per_atom": 0, "magnetic_order": "none"}, "notes_on_the_results": {"notes": ["The plasma frequency is 2.12 eV in the ab plane and 2.24 along c, with a root mean square of 2.16. On their own k-mesh, these sums have 0.28 states per eV and atom at the Fermi level.", "The resistivity times λ is 35.4 × 10⁻¹⁶ Ω m² in the ab plane and 34.3 along c, with a harmonic mean of 35.1."]}, "run_times": {"this_property": ["r²SCAN single point with band energies, 2 runs (9 atoms, 360 k-points): 21 s (bands at 56 k-points) and 30 s (bands at 126 k-points) on 4 vCPUs (AMD EPYC).", "r²SCAN single point with band energies, 3 runs (9 atoms, 360 k-points): from 17 s (bands at 288 k-points) to 23 s (bands at 320 k-points) on 16 vCPUs (AMD EPYC), summing to 60 s.", "BoltzTraP2, band interpolation and Boltzmann transport, 3 runs (9 atoms, 6 bands): from 3 s (56 irreducible k-points) to 4 s (288 irreducible k-points) on 4 vCPUs (AMD EPYC), summing to 10 s.", "Together these used 20 vCPU-minutes."]}}